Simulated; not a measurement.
{"formula": "RbLiSO4", "space_group": "P2_1/c", "property": "lattice thermal conductivity", "of": {"temperature_K": 600}, "method": {"name": "the phonons' Boltzmann equation with three-phonon, four-phonon and isotope scattering, and wave-like tunnelling between branches, on forces from r²SCAN", "program": "The DFT code, phono3py 4.13 and FourPhonon 1.3, with our own scripts for the force constants", "known_error": "In our tests near 300 K, some in PBEsol, crystals that were too anharmonic for this method or had imaginary modes came out at 0.3 to 4 times the measured value."}, "notes": ["An element's sites are numbered in the order in which the structure lists them.", "Wavevectors q are in the reciprocal axes of the conventional cell.", "The remaining notes are on the crystal's structure and ground state.", "The gap in r²SCAN is typically 20 to 30% too narrow, by our tests."], "caution": "Some of these results are doubtful; see the notes after them.", "values": {"conductivity_W_per_m_K": null}, "structure": {"cell": {"a": 5.278, "b": 8.757, "c": 10.483, "beta": 119.88}, "sites": [["Rb", "4e", 0.0035, 0.0054, 0.2705], ["Li", "4e", 0.3343, 0.6804, 0.591], ["S", "4e", 0.3293, 0.2051, 0.076], ["O", "4e", 0.0444, 0.2353, 0.5503], ["O", "4e", 0.335, 0.0375, 0.0908], ["O", "4e", 0.3673, 0.2476, 0.9495], ["O", "4e", 0.4295, 0.7279, 0.788]], "relaxed_in": "r²SCAN", "starting_structure": "a measured one from the Crystallography Open Database"}, "ground_state": {"method": "r²SCAN", "program": "dft", "energy_above_hull_meV_per_atom": 0, "magnetic_order": "none"}, "notes_on_the_results": {"notes": ["The conductivity isn't settled, since at 600 K the calculated widths of its phonons are on average 45.9% of their frequencies, counting none as over 100%, and we trust this perturbation theory only up to 8%. Without four-phonon scattering, whose calculated rates are unsure once they are so high, the mean width would be 8.4%. The fitted force constants give no imaginary phonon.", "The solution itself came to 0.91 W/(m K), as a mean over directions. That and the figures below may be far off, and count as no values. In our tests, crystals that were too anharmonic mostly came out at 0.4 to 0.9 times their measured conductivities, but CuI at 4 times. The force constants were fitted to the forces in 70 randomly displaced supercells, with Born charges found by perturbation theory with r²SCAN.", "By direction, the solution came to 0.87 W/(m K) along a, 0.94 along b and 0.91 along c.", "The heat capacity is 2.40 MJ/(m³ K). In displacements as large as classical thermal motion's, the cubic forces are 21% of the harmonic ones. The strongest bonds set that figure, which says little of a loosely held atom. Over all the modes, most of which carry little heat, the phonons' widths are on average 45.9% of their frequencies, and would be 8.4% without four-phonon scattering. Four-phonon collisions make 65% of the scattering of those that carry the heat.", "Half of the heat is carried by phonons below 118 cm⁻¹, and nine tenths below 497, in a spectrum that reaches 1213 and whose widest gap runs from 651 to 1003. Half is carried by free paths of over 0.14 nm, in modes that hold 4.5% of the heat capacity. Half is carried by phonons that are faster than 1.2 km/s, and half by those that live longer than 0.16 ps. These medians follow whichever modes still carry the heat, so more scattering can raise them.", "By frequency, in steps of 100 cm⁻¹ from zero, the shares of the heat are 47, 16, 0, 2, 25, 1 and 7%, with 3% above 700. By branch, counted from the lowest at each wavevector, the first 6 carry 11, 20, 8, 2, 1 and 1%, and the other 78 together 58%.", "These are the 8 modes with the largest shares of the heat on this mesh of 225 wavevectors, each with its number of equivalent wavevectors, its frequency, speed and lifetime, and their joint share: branch 3 at q = (0, 0, 1/5), ×2, 31 cm⁻¹, 3.9 km/s, 0.90 ps, 5.2%; branch 2 at q = (0, 1/5, 0), ×2, 20 cm⁻¹, 2.4 km/s, 1.2 ps, 3.2%; branch 2 at q = (1/9, 0, 0), ×2, 18 cm⁻¹, 2.2 km/s, 1.5 ps, 3.0%; branch 2 at q = (1/9, 1/5, 0), ×4, 26 cm⁻¹, 2.1 km/s, 0.92 ps, 2.8%; branch 1 at q = (0, 0, 1/5), ×2, 16 cm⁻¹, 2.2 km/s, 1.5 ps, 2.8%; branch 2 at q = (1/9, 1/5, −1/5), ×4, 26 cm⁻¹, 2.1 km/s, 0.78 ps, 2.5%; branch 2 at q = (0, 0, 1/5), ×2, 18 cm⁻¹, 2.4 km/s, 0.78 ps, 1.8%; branch 3 at q = (0, 1/5, 0), ×2, 30 cm⁻¹, 3.5 km/s, 0.32 ps, 1.7%. The modes nearest Γ also stand for the longer waves that the mesh misses, so their shares, and those of the lowest frequencies, depend on the mesh. The four-phonon rates are sampled at random, so the lifetime and share of a mode that is scattered mostly that way can be far off.", "It would be 20% higher without four-phonon scattering, the same with one isotope of each element, and the same by relaxation times, which treat every collision as resisting the flow. Tunnelling between modes gives 96% of it, or 0.87 W/(m K), which is left out of the shares of the heat above. In grains of 100 nm, whose walls scatter every phonon, it is 0.91 W/(m K), or 100% as much. That includes 0.87 W/(m K) of tunnelling, which was calculated again with the walls' scattering added to the modes' widths. Of the heat in those grains, tunnelling aside, half is carried below 120 cm⁻¹ and nine tenths below 499, and the lowest three branches carry 39%. With tunnelling, the conductivity within such a grain is 0.87 W/(m K) along a, 0.94 along b and 0.91 along c. Tunnelling isn't calculated again for the mean values without four-phonon scattering and with one isotope of each element, but is held at 0.87 W/(m K).", "By the fitted force constants, the lowest optical mode at Γ is 32 cm⁻¹, with 49% of its kinetic energy on O (20% on O4 and 15% on O1) and 38% on Rb; and the lowest mode of the waves that double the cell, at q = (0, 1/2, 0), is 33 cm⁻¹, with 44% of its kinetic energy on Rb, 40% on O (12% on O3 and 11% on O4) and 13% on S. Under 40 cm⁻¹ the fit can be off by tens of cm⁻¹, and can hide a weak instability. A mode can be low because its atoms are heavy, so these shares needn't show which atom is held most loosely.", "At 600 K its phonons are strongly damped. Heat then also shifts their frequencies, which is left out, and can change the value by a third or more. The widths and the four-phonon share may be too high, and the conductivity too low, since the crystal has stiff bonds, with phonons up to 1213 cm⁻¹, and where such bonds swing, as in a molecular ion, this method can overstate four-phonon scattering.", "A separate calculation of its harmonic spectrum, by frozen waves, found no imaginary mode at its own wavevectors."]}, "run_times": {"this_property": ["Drawing of randomly displaced supercells: 3 s on 4 vCPUs (AMD EPYC).", "r²SCAN single point, 74 runs: from 8 s (84 atoms, 3 k-points) to 33 s (140 atoms, 6 k-points) on 16 vCPUs, summing to 19 min.", "r²SCAN DFPT permittivity and Born charges with their ground state (28 atoms, 24 k-points, further k-points of its own for the field's response): 17 s on 16 vCPUs (AMD EPYC).", "phono3py and FourPhonon, phonon Boltzmann transport with three-phonon scattering and randomly sampled four-phonon processes, after a fit of force constants to given forces (28 atoms, 225 three-phonon q-points): 12 min on 16 vCPUs (AMD EPYC).", "Together these used 8.4 vCPU-hours."]}}